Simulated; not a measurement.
{"formula": "BaCuBi2", "space_group": "Cmcm", "property": "electric field gradients and quadrupole couplings", "method": {"name": "r²SCAN+rVV10", "program": "dft", "known_error": "In our tests on 74 crystals, 83 quadrupole couplings of various elements lay typically 10% from the measured ones, and within 25% four times in five, though small ones can be far off."}, "notes": ["The gradients are for atoms at rest. Vzz is the tensor's principal value of largest size. A coupling is the size of eQVzz/h, for the isotope's tabulated quadrupole moment Q (Stone, IAEA, INDC(NDS)-0833, 2021, and for Bi arXiv:2503.19488). A site's number counts its element's sites in the structure's order. The gradients are calculated with harder PAW data than usual, which can change the gradients at elements other than Bi by about a tenth.", "Spin–orbit coupling is left out, which can move the gradients at and beside Bi. In our tests it moved some heavy elements' by next to nothing, and Bi's in Bi₂Se₃ by over half."], "caution": "Some of these results are doubtful; see the notes after them.", "structure": {"cell": {"a": 4.882, "b": 18.833, "c": 5.2}, "sites": [["Ba", "4c", 0, 0.1051, 0.25], ["Cu", "4c", 0, 0.3148, 0.25], ["Bi", "4c", 0, 0.4574, 0.25], ["Bi", "4c", 0, 0.7479, 0.25]], "relaxed_in": "r²SCAN+rVV10", "starting_structure": "a calculated one from the Alexandria database"}, "values": {"sites": {"Ba": {"Vzz_1e21_V_per_m2": 1.39, "asymmetry": 0.46, "isotope": "137Ba", "quadrupole_coupling_size_MHz": 7.95, "highest_NQR_line_MHz": 4.11}, "Cu": {"Vzz_1e21_V_per_m2": 1.36, "asymmetry": 0.35, "isotope": "63Cu", "quadrupole_coupling_size_MHz": 7.23, "highest_NQR_line_MHz": 3.69}, "Bi1": {"Vzz_1e21_V_per_m2": 79.8, "asymmetry": 0.55, "Vzz_axis": "along c", "isotope": "209Bi", "quadrupole_coupling_size_MHz": 814, "highest_NQR_line_MHz": 132}, "Bi2": {"Vzz_1e21_V_per_m2": -63.6, "asymmetry": 0.45, "Vzz_axis": "along b", "isotope": "209Bi", "quadrupole_coupling_size_MHz": 649, "highest_NQR_line_MHz": 106}}}, "ground_state": {"method": "r²SCAN+rVV10", "program": "dft", "energy_above_hull_meV_per_atom": 73, "magnetic_order": "none"}, "notes_on_the_results": {"notes": ["By Löwdin's projections, Bi1's p orbital along the axis of Vzz holds 0.91 electrons, and the two across it 1.31 each on average; Bi2's p orbital along the axis of Vzz holds 1.38 electrons, and the two across it 1.11 each on average. These counts move charge from anions to cations, so they compare only between sites with like neighbours, and to about 0.03 electron. In our tests such counts followed large changes of a gradient, but not always those of about 10%.", "At Ba and Cu, a coarser mesh of k-points may change the gradient by up to a quarter, or by 0.04 × 10²¹ V/m² where it is small."]}, "run_times": {"this_property": ["r²SCAN+rVV10 single point with electric field gradients, 2 runs (8 atoms, 800 eV cutoff): 49 s (900 k-points) and 83 s (1,728 k-points) on 16 vCPUs (AMD EPYC).", "r²SCAN+rVV10 single point (8 atoms, 400 k-points): 17 s on 16 vCPUs (AMD EPYC).", "Together these used 40 vCPU-minutes."]}}